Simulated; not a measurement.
{"formula": "Mg3HgSe4", "space_group": "P-43m", "property": "self-trapping of a carrier as a small polaron", "of": {"carrier": "electron"}, "method": {"name": "r²SCAN+rVV10 supercell at one k-point, searched from several distortions in PBEsol, with the carrier's self-interaction avoided by taking its energy from an orbital of the distorted, neutral cell and its forces from a run with a twentieth of it, and corrected for the cell's size", "program": "VASP 6.6.1, with our DFT code for the permittivities, and pydefect 0.10.1 for the correction", "known_error": "In 34 cases in oxides and halides, of which only three were free holes, it agreed with measurement on whether a carrier traps itself."}, "notes": ["The supercell has 48 atoms, and its images lie 10.4 Å apart. In that cell, at one mean-value k-point, away from Γ, VASP relaxed one starting distortion with PBEsol, and then with r²SCAN+rVV10 the lowest that stayed localised. In r²SCAN+rVV10, at that k-point, the undistorted cell's lowest empty orbital is 50% on Hg and 47% on Se, counting only what lies within spheres about the atoms, which would miss much of it if it is s-like. The electron's level is the energy of the lowest empty orbital of the distorted, neutral cell.", "A starting distortion around a single atom was calculated for Hg, and for no other element.", "The values leave out spin–orbit coupling.", "The remaining notes are on the crystal's structure and ground state.", "The gap in r²SCAN+rVV10 is typically 20 to 30% too narrow, by our tests.", "With spin–orbit coupling a gap in r²SCAN+rVV10 is usually too narrow, so it needn't be nearer the real one than the gap without."], "caution": "Some of these results are doubtful; see the notes after them.", "structure": {"cell": {"a": 5.979}, "sites": [["Mg", "3c", 0, 0.5, 0.5], ["Hg", "1a", 0, 0, 0], ["Se", "4e", 0.2575, 0.2575, 0.2575]], "relaxed_in": "r²SCAN+rVV10", "starting_structure": "a calculated one, made by putting other elements into a structure from the Materials Project or the Crystallography Open Database and relaxing it with the learned potential PET-OMat"}, "values": {"trapping_energy_eV": 0.0}, "ground_state": {"method": "r²SCAN+rVV10", "program": "our DFT code", "energy_above_hull_meV_per_atom": 31, "magnetic_order": "none"}, "notes_on_the_results": {"notes": ["A localised electron is only metastable, and costs 0.82 eV more than a free one at the conduction-band bottom. So the trapping energy is given as 0. Its level lies 0.31 eV above that edge, and the distortion costs 0.51 eV.", "38% of its orbital is on one Hg, with 43% in all on four Se nearby. The Hg's 4 bonds to Se, of 2.68 Å, lengthen by 0.17 Å.", "These energies already include pydefect's correction for the cell's small size, mostly for the ions' polarisation beyond it. It lowers the electron's energy by 0.12 eV and deepens its level by 0.25 eV, but those parts depend on the supercell, and only the totals belong to the crystal. The correction uses a high-frequency permittivity of 5.3, and a static permittivity of 9.2.", "Another form of this crystal is 1 meV per atom lower, so this one may be unstable to a distortion that this supercell can't hold."]}, "run_times": {"this_property": ["Our DFT code, r²SCAN single point, 2 runs (8 atoms): 7 s (54 k-points) and 8 s (256 k-points) on 4 vCPUs.", "Our DFT code, r²SCAN single point with band energies, 2 runs (8 atoms, 54 k-points): 6 s (bands at 2 k-points) and 9 s (bands at 19 k-points) on 4 vCPUs.", "Our DFT code, r²SCAN DFPT Γ-point phonons, permittivity and Born charges with their ground state (8 atoms, 5×5×5 k-mesh, further k-points of its own for the field's response): 93 s on 4 vCPUs (Intel Xeon 6975P-C).", "pydefect, finite-size charge corrections, 2 runs: 3 to 4 s each on 4 vCPUs (AMD EPYC)."]}}